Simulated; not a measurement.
{"material": "amorphous Ta₀.₈Zr₀.₂O₂.₄ on SiGe₃", "family": "amorphous insulators on silicon, germanium and other cubic channels", "design": {"channel": "SiGe3", "host": "Ta", "guest": "Zr", "share": 0.2, "nitrogen": 0}, "what": "one periodic stack of amorphous Ta₀.₈Zr₀.₂O₂.₄ and SiGe₃(001), with two interfaces", "formula": "Ta28Zr7Ge64O100Si24", "method": "A stack is periodic, with two abrupt interfaces on SiGe₃(001), and has no native oxide, interlayer, hydrogen or fixed charge. The insulator has just enough extra anions to take the electrons of the faces' cut bonds. The channel is an unstrained, ordered cell of eight atoms, and not a random alloy. The insulator was melted and quenched between the faces by the learned potential PET-MAD, with every mass set to 25 u, under restraints that keep the channel whole, its back bonds free of anions, the anions apart and the film unpolarised. Then r²SCAN relaxed it for up to about eight steps at one k-point, with the channel's inner planes held, and lined up the two sides by the potentials at their atoms. The insulator's edges are medians over 6 cells of the glass alone, which PET-MAD quenched and r²SCAN relaxed. They are from PBE0 with 1/ε∞ of exact exchange, in one snapshot of PET-MAD's zero-point and 300 K vibrations. The channel's edges are HSE06's at r²SCAN's lattice, with the valence edge raised as spin–orbit coupling raises r²SCAN's. The code is our DFT code, but for the channel's lattice and spin–orbit shift and the glass's ε∞, which are VASP's.", "check_against_measurements": {"summary": "This method failed its check, against internal photoemission from one group on 12 channels and photoemission from seven groups on silicon. Between channels, a change in the insulator's conduction edge over the channel's valence edge was 0.68 eV off (root mean square), where 0.5 was allowed and predicting no change gives 0.70. A change of insulator was 0.69 eV off for electrons, against 0.64, and 0.87 for holes, against 0.92. Without silica, both were about twice as far off as predicting no change. Against internal photoemission, the conduction edges of insulators other than silica lay 0.5 eV too low on silicon, on average, and 0.5 eV too high on germanium. Barriers for holes were 0.7 eV too high on average, and Al₂O₃'s and HfO₂'s on silicon 0.9 to 2.3 eV too high. Nine of the alloy channels weren't compared, SiGe among them. The channel's gap, which the barrier for electrons subtracts, is unchecked, as are the density, the permittivity and the bonds.", "properties": {}}, "caveats": ["The potential feels no long-range field, and it sets where the ions near the interface end up, and so the interface's dipole. Melting eight pairs again in r²SCAN moved their mean barriers by up to 0.7 eV, and the standard errors leave that out.", "A stack has a gap if r²SCAN gives it over 0.3 eV at its one k-point. The others are averaged in, and the mean is unsound if they are the majority.", "By our own rule, a cell is partly crystallised if its cations' strongest Bragg peak is over half a perfect crystal's. Glassy ones have 0.15 to 0.4 of it, and some lie between.", "The hybrid's gaps of these glasses can miss those of real films by about 2 eV either way. Silica's is 9.9 eV against a measured 8.9 (Afanas'ev and Stesmans, 2000)."], "this_stack": {"electron_barrier_ev": 1.559, "hole_barrier_ev": 3.186, "r2scan_gap_at_one_k_point_ev": 1.2}, "mean_of_all_stacks": {"electron_barrier_ev": 1.253, "hole_barrier_ev": 3.492, "percent_with_a_gap": 80.0}, "partly_crystallised": false, "strongest_bragg_peak_of_the_cations": 0.218, "mean_atom_of_the_channel_faces": {"bonds_to_insulator_anions": 2.0, "bonds_to_insulator_cations": 0.0, "bonds_along_the_face": 0.0, "share_with_under_four_bonds": 0.0}, "largest_force_left_ev_angstrom": 0.072, "quench_ps": 13.8, "structure_from_learned_potential": {"lattice_angstrom": [[11.229, 0.0, 0.0], [0.0, 11.229, 0.0], [0.0, 0.0, 32.058]], "sites_fractional": [["Ge", 0.0257, 0.021, 0.4362], ["Ge", 0.2293, 0.2333, 0.4238], ["Ge", 0.0231, 0.5121, 0.4317], ["Ge", 0.2273, 0.726, 0.4417], ["Ge", 0.5142, 0.0187, 0.431], ["Ge", 0.713, 0.2339, 0.4351], ["Ge", 0.4973, 0.507, 0.4445], ["Ge", 0.7198, 0.7179, 0.4432], ["Ge", 0.373, 0.1177, 0.3864], ["Ge", 0.3674, 0.619, 0.3964], ["Ge", 0.8677, 0.1226, 0.3957], ["Ge", 0.8659, 0.6214, 0.3956], ["Si", 0.1217, 0.3775, 0.3854], ["Si", 0.1267, 0.8697, 0.3953], ["Si", 0.6119, 0.3804, 0.3943], ["Si", 0.6291, 0.8682, 0.3958], ["Si", 0.244, 0.9901, 0.3495], ["Si", 0.2519, 0.4999, 0.349], ["Si", 0.7484, 0.9934, 0.352], ["Si", 0.7453, 0.4961, 0.3518], ["Ge", 0.9921, 0.247, 0.3494], ["Ge", 0.9953, 0.7498, 0.3523], ["Ge", 0.4994, 0.2534, 0.349], ["Ge", 0.4974, 0.7481, 0.3529], ["Ge", 0.1264, 0.1236, 0.3065], ["Ge", 0.3736, 0.3764, 0.3065], ["Ge", 0.1264, 0.6236, 0.3065], ["Ge", 0.3736, 0.8764, 0.3065], ["Ge", 0.6264, 0.1236, 0.3065], ["Ge", 0.8736, 0.3764, 0.3065], ["Ge", 0.6264, 0.6236, 0.3065], ["Ge", 0.8736, 0.8764, 0.3065], ["Ge", 0.0014, 0.9986, 0.2617], ["Ge", 0.2486, 0.2514, 0.2617], ["Ge", 0.0014, 0.4986, 0.2617], ["Ge", 0.2486, 0.7514, 0.2617], ["Ge", 0.5014, 0.9986, 0.2617], ["Ge", 0.7486, 0.2514, 0.2617], ["Ge", 0.5014, 0.4986, 0.2617], ["Ge", 0.7486, 0.7514, 0.2617], ["Ge", 0.3736, 0.1236, 0.218], ["Ge", 0.3736, 0.6236, 0.218], ["Ge", 0.8736, 0.1236, 0.218], ["Ge", 0.8736, 0.6236, 0.218], ["Si", 0.1264, 0.3764, 0.2179], ["Si", 0.1264, 0.8764, 0.2179], ["Si", 0.6264, 0.3764, 0.2179], ["Si", 0.6264, 0.8764, 0.2179], ["Si", 0.2486, 0.9986, 0.1751], ["Si", 0.2486, 0.4986, 0.1751], ["Si", 0.7486, 0.9986, 0.1751], ["Si", 0.7486, 0.4986, 0.1751], ["Ge", 0.0014, 0.2514, 0.1751], ["Ge", 0.0014, 0.7514, 0.1751], ["Ge", 0.5014, 0.2514, 0.1751], ["Ge", 0.5014, 0.7514, 0.1751], ["Ge", 0.1264, 0.1236, 0.1314], ["Ge", 0.3736, 0.3764, 0.1314], ["Ge", 0.1264, 0.6236, 0.1314], ["Ge", 0.3736, 0.8764, 0.1314], ["Ge", 0.6264, 0.1236, 0.1314], ["Ge", 0.8736, 0.3764, 0.1314], ["Ge", 0.6264, 0.6236, 0.1314], ["Ge", 0.8736, 0.8764, 0.1314], ["Ge", 0.0065, 0.9987, 0.0885], ["Ge", 0.2541, 0.2455, 0.0862], ["Ge", 0.0069, 0.5016, 0.0856], ["Ge", 0.251, 0.7506, 0.0853], ["Ge", 0.5078, 0.9967, 0.0849], ["Ge", 0.7448, 0.2531, 0.0869], ["Ge", 0.5077, 0.5001, 0.0851], ["Ge", 0.7529, 0.7476, 0.0835], ["Ge", 0.382, 0.1225, 0.0407], ["Ge", 0.3834, 0.6279, 0.042], ["Ge", 0.8728, 0.1199, 0.0493], ["Ge", 0.8874, 0.6261, 0.0379], ["Si", 0.1417, 0.3815, 0.0448], ["Si", 0.1425, 0.8945, 0.0437], ["Si", 0.64, 0.3846, 0.0396], ["Si", 0.6386, 0.8814, 0.0394], ["Si", 0.2825, 0.9856, 0.9944], ["Si", 0.2901, 0.4761, 0.0021], ["Si", 0.789, 0.9866, 0.9998], ["Si", 0.7946, 0.473, 0.9955], ["Ge", 0.9901, 0.2629, 0.0126], ["Ge", 0.0048, 0.791, 0.0002], ["Ge", 0.4968, 0.2669, 0.9996], ["Ge", 0.4898, 0.7745, 0.9976], ["O", 0.3753, 0.8809, 0.9809], ["O", 0.3853, 0.3763, 0.9866], ["O", 0.8708, 0.053, 0.6549], ["O", 0.3429, 0.4545, 0.888], ["O", 0.657, 0.1216, 0.5992], ["O", 0.0007, 0.9994, 0.4896], ["O", 0.0592, 0.5138, 0.6303], ["Ta", 0.0941, 0.1031, 0.5263], ["Ta", 0.8678, 0.553, 0.8988], ["O", 0.7734, 0.9787, 0.7412], ["Ta", 0.9941, 0.236, 0.7606], ["O", 0.4841, 0.0887, 0.8771], ["Ta", 0.362, 0.9053, 0.5222], ["O", 0.0174, 0.5459, 0.9226], ["O", 0.0492, 0.8685, 0.6469], ["O", 0.1406, 0.128, 0.4524], ["Ta", 0.4168, 0.9688, 0.8463], ["O", 0.6094, 0.1262, 0.4541], ["O", 0.5433, 0.7149, 0.9509], ["O", 0.8912, 0.5673, 0.6739], ["Zr", 0.8436, 0.6837, 0.5451], ["Ta", 0.8116, 0.6542, 0.7254], ["Ta", 0.3329, 0.3424, 0.519], ["Zr", 0.9549, 0.9533, 0.6941], ["O", 0.1922, 0.6556, 0.883], ["O", 0.261, 0.8424, 0.7847], ["O", 0.3982, 0.0883, 0.6299], ["O", 0.6059, 0.6161, 0.4579], ["O", 0.1302, 0.4224, 0.8511], ["O", 0.132, 0.6652, 0.6949], ["O", 0.4425, 0.7951, 0.5567], ["O", 0.9925, 0.2789, 0.6232], ["O", 0.6682, 0.2896, 0.7859], ["O", 0.4257, 0.9623, 0.4716], ["Ta", 0.4309, 0.3608, 0.6722], ["O", 0.2089, 0.9476, 0.5418], ["Ta", 0.515, 0.6751, 0.5883], ["O", 0.2348, 0.5437, 0.9622], ["Ta", 0.0193, 0.5072, 0.8], ["O", 0.8365, 0.2033, 0.7368], ["O", 0.9663, 0.4193, 0.4694], ["O", 0.7766, 0.7542, 0.4917], ["O", 0.1477, 0.1641, 0.7898], ["Ta", 0.1603, 0.8063, 0.9008], ["O", 0.0227, 0.0387, 0.5737], ["Ta", 0.5019, 0.154, 0.5874], ["Ta", 0.2175, 0.2939, 0.8236], ["O", 0.6121, 0.9266, 0.9156], ["Ta", 0.1854, 0.9933, 0.7679], ["O", 0.2238, 0.1916, 0.8708], ["O", 0.2319, 0.0443, 0.9504], ["O", 0.8327, 0.4009, 0.8795], ["O", 0.3612, 0.6842, 0.7269], ["Ta", 0.4812, 0.4583, 0.85], ["O", 0.1607, 0.6089, 0.7856], ["Ta", 0.6877, 0.8978, 0.7848], ["O", 0.278, 0.0269, 0.7199], ["O", 0.7729, 0.7528, 0.7721], ["O", 0.5959, 0.2817, 0.7144], ["O", 0.8887, 0.8921, 0.983], ["O", 0.7978, 0.9238, 0.8333], ["O", 0.3689, 0.3462, 0.8149], ["O", 0.7381, 0.1453, 0.8791], ["O", 0.9432, 0.5838, 0.8441], ["Zr", 0.609, 0.752, 0.895], ["O", 0.9157, 0.7312, 0.6038], ["Ta", 0.6248, 0.0912, 0.9171], ["O", 0.5022, 0.6993, 0.6445], ["O", 0.796, 0.3344, 0.656], ["O", 0.9933, 0.7781, 0.5329], ["Zr", 0.2281, 0.5334, 0.6017], ["O", 0.8726, 0.5124, 0.5388], ["Ta", 0.5, 0.7521, 0.7044], ["O", 0.5325, 0.4989, 0.7938], ["O", 0.7529, 0.305, 0.4819], ["O", 0.0107, 0.3336, 0.7106], ["Zr", 0.7708, 0.2839, 0.8393], ["Ta", 0.1862, 0.488, 0.908], ["O", 0.7694, 0.5281, 0.9504], ["O", 0.3687, 0.2291, 0.6988], ["O", 0.6718, 0.6626, 0.5719], ["O", 0.4412, 0.463, 0.4933], ["O", 0.0042, 0.2408, 0.5209], ["O", 0.8999, 0.7752, 0.6947], ["Ta", 0.0129, 0.6848, 0.6516], ["Zr", 0.0651, 0.8549, 0.5796], ["O", 0.8104, 0.2801, 0.564], ["O", 0.5718, 0.0689, 0.7044], ["O", 0.5551, 0.8395, 0.7516], ["O", 0.8874, 0.3643, 0.9891], ["O", 0.9085, 0.3662, 0.7976], ["O", 0.1607, 0.703, 0.6042], ["Ta", 0.1333, 0.1626, 0.9228], ["O", 0.6215, 0.0627, 0.7908], ["O", 0.5387, 0.2042, 0.9509], ["O", 0.4081, 0.5535, 0.5822], ["O", 0.2248, 0.4371, 0.5493], ["O", 0.7495, 0.4923, 0.7377], ["O", 0.0364, 0.081, 0.7329], ["O", 0.5472, 0.8626, 0.8363], ["O", 0.1211, 0.6158, 0.4563], ["O", 0.7734, 0.6949, 0.8917], ["Ta", 0.4136, 0.0582, 0.687], ["O", 0.3008, 0.3185, 0.4614], ["O", 0.0388, 0.1714, 0.9716], ["O", 0.0094, 0.0946, 0.892], ["O", 0.658, 0.6845, 0.7028], ["O", 0.4504, 0.0294, 0.5512], ["O", 0.1041, 0.8649, 0.7337], ["O", 0.464, 0.2739, 0.5467], ["O", 0.119, 0.3678, 0.7772], ["Ta", 0.6798, 0.1473, 0.7437], ["O", 0.4364, 0.8893, 0.6799], ["Zr", 0.8252, 0.1939, 0.6187], ["Ta", 0.9518, 0.3961, 0.6609], ["Ta", 0.2031, 0.7218, 0.7461], ["O", 0.5066, 0.3003, 0.6265], ["O", 0.0261, 0.8627, 0.877], ["O", 0.2999, 0.8933, 0.881], ["Ta", 0.6082, 0.4226, 0.7488], ["O", 0.7359, 0.0693, 0.9634], ["O", 0.2404, 0.1953, 0.5298], ["O", 0.527, 0.6102, 0.8683], ["O", 0.6017, 0.3579, 0.8631], ["O", 0.9475, 0.5887, 0.7568], ["O", 0.3368, 0.0426, 0.8037], ["O", 0.5003, 0.4831, 0.7064], ["O", 0.9058, 0.151, 0.8156], ["O", 0.3008, 0.4411, 0.6495], ["Ta", 0.9406, 0.0035, 0.845], ["O", 0.1527, 0.3315, 0.9294], ["Ta", 0.8768, 0.3548, 0.5174], ["O", 0.0493, 0.9601, 0.8064], ["O", 0.2893, 0.7767, 0.4887], ["O", 0.1063, 0.7887, 0.9556]]}, "structure_after_r2scan": {"lattice_angstrom": [[11.229, 0.0, 0.0], [0.0, 11.229, 0.0], [0.0, 0.0, 32.058]], "sites_fractional": [["Ge", 0.0275, 0.0221, 0.4361], ["Ge", 0.2308, 0.2341, 0.4242], ["Ge", 0.0257, 0.5124, 0.432], ["Ge", 0.2265, 0.7273, 0.439], ["Ge", 0.5167, 0.0215, 0.4313], ["Ge", 0.7163, 0.2336, 0.4343], ["Ge", 0.5017, 0.5063, 0.4439], ["Ge", 0.7206, 0.7181, 0.4425], ["Ge", 0.3747, 0.1193, 0.387], ["Ge", 0.369, 0.6173, 0.3967], ["Ge", 0.8707, 0.1232, 0.3961], ["Ge", 0.8668, 0.6195, 0.3961], ["Si", 0.1236, 0.378, 0.3861], ["Si", 0.1267, 0.8728, 0.3948], ["Si", 0.6148, 0.3791, 0.3944], ["Si", 0.6295, 0.8699, 0.3965], ["Si", 0.2458, 0.9922, 0.349], ["Si", 0.2527, 0.5, 0.3486], ["Si", 0.7495, 0.9945, 0.3519], ["Si", 0.746, 0.4963, 0.3512], ["Ge", 0.9938, 0.2482, 0.3493], ["Ge", 0.9956, 0.7499, 0.352], ["Ge", 0.5003, 0.2543, 0.3486], ["Ge", 0.4985, 0.7486, 0.3527], ["Ge", 0.1264, 0.1236, 0.3065], ["Ge", 0.3736, 0.3764, 0.3065], ["Ge", 0.1264, 0.6236, 0.3065], ["Ge", 0.3736, 0.8764, 0.3065], ["Ge", 0.6264, 0.1236, 0.3065], ["Ge", 0.8736, 0.3764, 0.3065], ["Ge", 0.6264, 0.6236, 0.3065], ["Ge", 0.8736, 0.8764, 0.3065], ["Ge", 0.0014, 0.9986, 0.2617], ["Ge", 0.2486, 0.2514, 0.2617], ["Ge", 0.0014, 0.4986, 0.2617], ["Ge", 0.2486, 0.7514, 0.2617], ["Ge", 0.5014, 0.9986, 0.2617], ["Ge", 0.7486, 0.2514, 0.2617], ["Ge", 0.5014, 0.4986, 0.2617], ["Ge", 0.7486, 0.7514, 0.2617], ["Ge", 0.3736, 0.1236, 0.218], ["Ge", 0.3736, 0.6236, 0.218], ["Ge", 0.8736, 0.1236, 0.218], ["Ge", 0.8736, 0.6236, 0.218], ["Si", 0.1264, 0.3764, 0.2179], ["Si", 0.1264, 0.8764, 0.2179], ["Si", 0.6264, 0.3764, 0.2179], ["Si", 0.6264, 0.8764, 0.2179], ["Si", 0.2486, 0.9986, 0.1751], ["Si", 0.2486, 0.4986, 0.1751], ["Si", 0.7486, 0.9986, 0.1751], ["Si", 0.7486, 0.4986, 0.1751], ["Ge", 0.0014, 0.2514, 0.1751], ["Ge", 0.0014, 0.7514, 0.1751], ["Ge", 0.5014, 0.2514, 0.1751], ["Ge", 0.5014, 0.7514, 0.1751], ["Ge", 0.1264, 0.1236, 0.1314], ["Ge", 0.3736, 0.3764, 0.1314], ["Ge", 0.1264, 0.6236, 0.1314], ["Ge", 0.3736, 0.8764, 0.1314], ["Ge", 0.6264, 0.1236, 0.1314], ["Ge", 0.8736, 0.3764, 0.1314], ["Ge", 0.6264, 0.6236, 0.1314], ["Ge", 0.8736, 0.8764, 0.1314], ["Ge", 0.003, 0.0005, 0.089], ["Ge", 0.2507, 0.2473, 0.0871], ["Ge", 0.0042, 0.5026, 0.0859], ["Ge", 0.2483, 0.7514, 0.0861], ["Ge", 0.5045, 0.9978, 0.0855], ["Ge", 0.7421, 0.2539, 0.0878], ["Ge", 0.504, 0.5012, 0.0855], ["Ge", 0.7502, 0.7486, 0.0843], ["Ge", 0.3751, 0.1222, 0.0418], ["Ge", 0.3747, 0.6257, 0.042], ["Ge", 0.8652, 0.118, 0.0492], ["Ge", 0.8812, 0.6254, 0.0384], ["Si", 0.1347, 0.3782, 0.0448], ["Si", 0.1347, 0.8917, 0.0442], ["Si", 0.6324, 0.3819, 0.0402], ["Si", 0.6306, 0.8783, 0.04], ["Si", 0.2738, 0.9846, 0.9969], ["Si", 0.2802, 0.4733, 0.0024], ["Si", 0.777, 0.9843, 0.0005], ["Si", 0.7854, 0.4718, 0.9982], ["Ge", 0.9811, 0.2619, 0.013], ["Ge", 0.9946, 0.791, 0.0015], ["Ge", 0.4872, 0.266, 0.0008], ["Ge", 0.4804, 0.7728, 0.9985], ["O", 0.3677, 0.8822, 0.9827], ["O", 0.3767, 0.3755, 0.9867], ["O", 0.864, 0.049, 0.6545], ["O", 0.3191, 0.4472, 0.887], ["O", 0.6516, 0.1189, 0.6005], ["O", 0.0033, 0.9985, 0.4897], ["O", 0.0512, 0.5113, 0.6312], ["Ta", 0.0968, 0.1023, 0.5261], ["Ta", 0.845, 0.545, 0.9003], ["O", 0.7475, 0.9777, 0.7422], ["Ta", 0.9706, 0.2319, 0.7619], ["O", 0.4614, 0.0756, 0.8789], ["Ta", 0.361, 0.9034, 0.521], ["O", 0.9968, 0.5391, 0.9235], ["O", 0.0457, 0.8657, 0.6481], ["O", 0.1414, 0.1295, 0.4532], ["Ta", 0.3913, 0.9627, 0.8458], ["O", 0.6125, 0.1285, 0.4547], ["O", 0.5224, 0.7097, 0.9507], ["O", 0.881, 0.5636, 0.6742], ["Zr", 0.8388, 0.6821, 0.5455], ["Ta", 0.7943, 0.6524, 0.7244], ["Ta", 0.3365, 0.3417, 0.519], ["Zr", 0.9467, 0.9473, 0.6933], ["O", 0.1706, 0.6478, 0.8832], ["O", 0.2482, 0.8429, 0.7859], ["O", 0.3878, 0.0813, 0.6297], ["O", 0.6044, 0.6198, 0.4579], ["O", 0.1061, 0.4174, 0.8521], ["O", 0.1171, 0.665, 0.697], ["O", 0.4416, 0.7895, 0.5541], ["O", 0.9886, 0.2748, 0.6246], ["O", 0.6455, 0.2856, 0.7864], ["O", 0.4255, 0.9726, 0.4728], ["Ta", 0.4185, 0.3558, 0.6733], ["O", 0.2092, 0.9445, 0.5423], ["Ta", 0.5116, 0.6756, 0.5889], ["O", 0.2205, 0.5376, 0.9624], ["Ta", 0.9973, 0.504, 0.801], ["O", 0.8128, 0.2001, 0.7383], ["O", 0.9771, 0.4211, 0.472], ["O", 0.7771, 0.7505, 0.4918], ["O", 0.1244, 0.1631, 0.7908], ["Ta", 0.1348, 0.7987, 0.8996], ["O", 0.0239, 0.0376, 0.5738], ["Ta", 0.4967, 0.1498, 0.5881], ["Ta", 0.1967, 0.2925, 0.8244], ["O", 0.5968, 0.9191, 0.9168], ["Ta", 0.1659, 0.9936, 0.7691], ["O", 0.2021, 0.1908, 0.8714], ["O", 0.221, 0.0473, 0.9538], ["O", 0.8096, 0.3924, 0.8816], ["O", 0.3438, 0.6758, 0.7297], ["Ta", 0.4589, 0.4536, 0.8497], ["O", 0.139, 0.6082, 0.7885], ["Ta", 0.6681, 0.8938, 0.7853], ["O", 0.2481, 0.0318, 0.7196], ["O", 0.7543, 0.7503, 0.7712], ["O", 0.5723, 0.2799, 0.7149], ["O", 0.8776, 0.89, 0.9841], ["O", 0.7758, 0.9183, 0.8339], ["O", 0.3477, 0.3444, 0.8135], ["O", 0.7165, 0.1391, 0.8795], ["O", 0.9192, 0.5763, 0.8452], ["Zr", 0.5861, 0.7469, 0.8947], ["O", 0.9105, 0.7316, 0.6047], ["Ta", 0.6056, 0.0839, 0.9182], ["O", 0.4935, 0.716, 0.6438], ["O", 0.7874, 0.331, 0.6537], ["O", 0.9906, 0.7778, 0.5346], ["Zr", 0.2231, 0.5294, 0.6022], ["O", 0.8703, 0.5107, 0.5404], ["Ta", 0.479, 0.7477, 0.7055], ["O", 0.5142, 0.4983, 0.7942], ["O", 0.7582, 0.3112, 0.4801], ["O", 0.991, 0.3261, 0.7115], ["Zr", 0.7487, 0.2785, 0.8401], ["Ta", 0.1646, 0.4821, 0.9093], ["O", 0.7539, 0.5261, 0.9532], ["O", 0.3476, 0.226, 0.6982], ["O", 0.6693, 0.6606, 0.5737], ["O", 0.446, 0.461, 0.4933], ["O", 0.0072, 0.2401, 0.5218], ["O", 0.8854, 0.7727, 0.694], ["Ta", 0.0044, 0.6796, 0.6518], ["Zr", 0.0644, 0.8546, 0.5807], ["O", 0.8115, 0.2728, 0.5623], ["O", 0.5443, 0.0648, 0.7062], ["O", 0.5353, 0.8325, 0.7526], ["O", 0.8787, 0.3644, 0.9904], ["O", 0.8852, 0.3621, 0.7991], ["O", 0.1548, 0.6986, 0.606], ["Ta", 0.1173, 0.1562, 0.9243], ["O", 0.5971, 0.0586, 0.7919], ["O", 0.5223, 0.1977, 0.9521], ["O", 0.4047, 0.5524, 0.5862], ["O", 0.2264, 0.4336, 0.5499], ["O", 0.7303, 0.491, 0.7374], ["O", 0.0125, 0.0758, 0.7354], ["O", 0.5227, 0.8569, 0.8372], ["O", 0.1195, 0.6209, 0.456], ["O", 0.748, 0.6837, 0.8916], ["Ta", 0.3887, 0.0549, 0.687], ["O", 0.3005, 0.3205, 0.462], ["O", 0.0165, 0.1679, 0.9707], ["O", 0.995, 0.0814, 0.8935], ["O", 0.6405, 0.6834, 0.7029], ["O", 0.4497, 0.0245, 0.5527], ["O", 0.0865, 0.861, 0.7365], ["O", 0.4664, 0.2702, 0.547], ["O", 0.0954, 0.3653, 0.7781], ["Ta", 0.6556, 0.1431, 0.7449], ["O", 0.4025, 0.8838, 0.6848], ["Zr", 0.8224, 0.1892, 0.6171], ["Ta", 0.9416, 0.3923, 0.6612], ["Ta", 0.1869, 0.7189, 0.7488], ["O", 0.4937, 0.2953, 0.6277], ["O", 0.9958, 0.8482, 0.8768], ["O", 0.2717, 0.8905, 0.8803], ["Ta", 0.5895, 0.4214, 0.7494], ["O", 0.7208, 0.064, 0.9637], ["O", 0.2439, 0.1929, 0.5298], ["O", 0.5008, 0.6048, 0.8691], ["O", 0.5792, 0.3532, 0.8632], ["O", 0.9261, 0.5853, 0.7578], ["O", 0.314, 0.046, 0.804], ["O", 0.4847, 0.4841, 0.7066], ["O", 0.885, 0.1453, 0.8172], ["O", 0.2882, 0.4366, 0.6505], ["Ta", 0.9203, 0.997, 0.8466], ["O", 0.1349, 0.3259, 0.931], ["Ta", 0.8797, 0.3547, 0.517], ["O", 0.0322, 0.9573, 0.8088], ["O", 0.2896, 0.7811, 0.4857], ["O", 0.0917, 0.7864, 0.9555]]}, "definitions": "The barrier for holes is the channel's valence edge less the insulator's, and that for electrons is the insulator's conduction edge less the channel's. By our own rule, the glass's valence edge passes over one filled level for every 20 anions, which in oxides usually puts it 0.2 to 0.7 eV under the highest, and with nitrogen can put it further. Its conduction edge passes over up to as many empty levels that are spread over fewer than ten atoms.", "run_times": ["r²SCAN and HSE06 on the channel's crystal in our DFT code (8 atoms): 227 s on 16 vCPUs (AMD EPYC).", "melt, quench and vibrations of the glass with PET-MAD, 6 runs (102 atoms): 1,715 to 2,335 s each on 4 vCPUs (AMD EPYC).", "r²SCAN relaxation of the glass in our DFT code, 6 runs (102 atoms): 155 to 706 s each on 16 vCPUs (AMD EPYC, Intel Xeon).", "levels of the glass in our DFT code, once with HSE06 and twice with dielectric-dependent PBE0, 6 runs (102 atoms): 249 to 494 s each on 16 vCPUs (AMD EPYC, Intel Xeon).", "melt and quench of the insulator on the channel with PET-MAD, 10 runs (223 atoms): 534 to 1,314 s each on 16 vCPUs (AMD EPYC, Intel Xeon).", "r²SCAN relaxation of the stack in our DFT code, 10 runs (223 atoms): 188 to 430 s each on 16 vCPUs (AMD EPYC, Intel Xeon)."]}